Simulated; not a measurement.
{"material": "amorphous SiO₂/largely crystalline HfO₂ with an oxide layer of 75% Sr and 25% La", "family": "dipole layers between amorphous silica and largely crystalline hafnia", "design": {"dopant": "La", "codopant": "Sr", "share": 75}, "added_cations_1e14_per_cm2": {"La": 1.81, "Sr": 5.44}, "method": "Learned potentials made this structure. NEP89 quenched the two films, and PET-MAD relaxed them, and then, with every mass set to 25 u, melted the middle of the stack at 5000 K, held it at 3200 K for 4.5 ps, cooled it to 1400 K in 9 ps and then to 100 K, and relaxed it. r²SCAN at 500 eV (PAW, Γ point, dipole correction) then relaxed it for up to 12 steps, towards 0.12 eV/Å. Atoms tagged 0 stayed where the potentials put them, and those tagged 2 moved as one body. The undoped stacks' and crystalline oxides' values were calculated beforehand in the DFT code, with the same PAW files. A threshold shift is the vacuum step of a blank, which is the same stack with a layer of HfO₂, less this stack's.", "check_against_measurements": "This method missed its check: for six elements, differences between mean shifts were 0.32 V off, where 0.25 was allowed and predicting no change gives 0.44. That supports a large change's direction, and not its size. The other quantities are unchecked. Measured with Sr alone, in other stacks: the most negative of five caps of unknown dose (Kirsch et al., Applied Physics Letters, 2008), whose shifts were 0.25 to 0.6 V in size (Sivasubramani et al., VLSI Symposium 2007).", "limits": "There is no silicon channel, gate metal or fixed charge, and the layer was put at the interface by hand. The potentials have no explicit long-range electrostatics. PET-MAD's energies favour large dipoles more than r²SCAN's do, so it probably exaggerates differences between layers. The slab's free faces can set its gap. The melt's height is fixed by an assumed volume for each oxide, which the added thickness mostly repeats.", "note": "This is one small glass. Its step scatters from glass to glass by 0.6 to 1.2 V, depending on the layer, so only the mean of many is a prediction. A state's shares are as the DFT code divides it among the atoms, and another division would give other shares.", "zero_of_the_shifts": "The blank only adds HfO₂ to HfO₂, which should shift nothing, yet its vacuum step lies 0.26 ± 0.05 V from that of the stack with no layer, for an unknown cause. So the zero of these shifts is unsure by about that much, and those from the blank were mostly more negative than the measured ones.", "threshold_shift_of_all_cells_V": {"mean": -1.017, "standard_error": 0.077, "cells": 128, "mean_from_the_stack_with_no_layer": -0.752}, "r2SCAN": {"vacuum_step_hafnia_less_silica_eV": -0.62, "slab_gap_eV": 4.017, "highest_filled_state_shares": {"O": 0.96, "Si": 0.0, "Hf": 0.03, "Sr": 0.0, "La": 0.0}, "lowest_empty_state_shares": {"O": 0.46, "Si": 0.01, "Hf": 0.52, "Sr": 0.01, "La": 0.0}, "threshold_shift_V": -1.02, "largest_force_left_eV_per_angstrom": 0.063, "dopants": {"La": {"effective_coordination_number": 4.05, "oxygen_bond_angstrom": 2.351, "share_of_its_oxygens_on_Si": 0.89, "share_of_its_oxygens_on_Hf": 0.11}, "Sr": {"effective_coordination_number": 5.11, "oxygen_bond_angstrom": 2.561, "share_of_its_oxygens_on_Si": 0.63, "share_of_its_oxygens_on_Hf": 0.67}}, "Si_O_Si_bridges": 38, "oxygens_on_one_Si": 20, "O_O_bonds": 0}, "HSE06_on_that_structure": {"vacuum_step_hafnia_less_silica_eV": -0.719, "slab_gap_eV": 5.016}, "structure_from_the_learned_potentials": {"cell_angstrom": [10.5, 10.5, 29.0], "elements": "O O Si O Si O Si O O O O Si O Si O O Si O O O O O O Si O O O O Si O O O Si Si Si O O Si O O Si O Si O O Si Si O O Si O Si Si O Si Si O O O O O O O O O O O Si O O Si Si O O Hf Hf O O O Hf Hf O O O O Hf Hf O Hf O Hf Hf O O O O O O O Hf Hf O O O O O O O O O Hf Hf O O O Hf Hf O O Hf O Hf O O O O Hf O Hf Hf O Hf Hf O O O O O Hf O Hf O O O Sr O O Sr O O Sr O La Sr O O O La Sr O Sr", "tags": "00001100111011010101000000110000100001011011001110101111010001100100101011122122111212212221211121221111211112211212122221222111222112221212122111111111111111111", "positions_angstrom": [[2.664, 7.051, 7.353], [5.564, 3.476, 7.824], [6.219, 0.589, 6.854], [2.446, 10.055, 8.764], [4.318, 2.015, 11.318], [4.092, 6.956, 15.102], [6.163, 3.412, 6.324], [1.375, 8.033, 5.32], [7.882, 5.683, 12.537], [7.192, 6.721, 10.123], [1.73, 9.833, 12.841], [8.824, 4.387, 7.142], [3.866, 7.056, 9.731], [4.82, 3.419, 16.654], [7.292, 1.156, 7.966], [1.886, 3.431, 12.461], [5.41, 6.345, 5.83], [6.278, 7.785, 12.363], [6.736, 7.254, 5.521], [0.703, 8.742, 10.28], [0.376, 8.959, 7.572], [8.032, 5.595, 7.822], [9.531, 3.603, 8.382], [0.558, 3.048, 8.404], [3.46, 4.846, 8.403], [6.916, 9.828, 6.12], [5.796, 4.503, 17.397], [9.8, 0.111, 9.199], [0.179, 8.973, 5.973], [4.008, 6.889, 5.136], [3.392, 2.081, 8.425], [5.607, 4.732, 5.507], [1.434, 2.278, 11.395], [7.649, 8.38, 6.312], [3.836, 6.4, 8.28], [9.908, 4.815, 6.001], [5.872, 1.86, 5.857], [2.757, 10.32, 13.97], [5.21, 6.528, 7.429], [0.582, 6.257, 11.442], [7.001, 0.638, 11.282], [7.77, 8.082, 7.922], [7.529, 7.0, 11.713], [9.686, 6.884, 9.276], [9.162, 8.438, 5.674], [3.307, 0.58, 7.802], [8.134, 6.82, 8.834], [1.324, 7.096, 16.287], [0.149, 1.494, 11.86], [0.934, 4.253, 5.896], [2.816, 1.403, 11.099], [4.21, 3.451, 8.688], [8.214, 0.61, 9.253], [1.964, 5.247, 14.491], [0.72, 9.705, 8.947], [3.24, 6.194, 13.971], [0.987, 2.714, 5.274], [4.47, 3.341, 10.306], [1.383, 4.032, 7.425], [1.86, 5.415, 5.263], [4.829, 0.07, 7.55], [1.146, 3.056, 9.914], [7.412, 9.952, 10.158], [2.594, 0.757, 6.347], [7.766, 3.491, 6.342], [7.409, 0.398, 12.797], [0.278, 0.039, 5.467], [2.464, 6.873, 5.733], [5.384, 0.828, 10.949], [0.528, 1.597, 7.656], [10.303, 7.388, 10.68], [1.073, 1.298, 6.126], [5.109, 6.637, 20.058], [7.696, 6.445, 19.109], [6.288, 5.033, 19.26], [2.517, 8.766, 23.443], [1.047, 8.768, 22.049], [9.374, 8.627, 17.741], [9.018, 8.777, 21.842], [2.519, 1.764, 23.442], [9.554, 8.89, 19.662], [0.468, 10.168, 20.163], [4.985, 3.661, 20.192], [1.372, 0.017, 23.864], [1.171, 3.092, 16.894], [2.518, 5.262, 23.44], [10.435, 3.515, 22.327], [10.366, 3.603, 20.252], [7.772, 5.267, 23.427], [3.816, 7.014, 23.813], [5.181, 7.016, 22.337], [3.175, 5.981, 19.807], [3.815, 0.015, 23.818], [2.487, 9.371, 18.062], [2.567, 1.397, 14.479], [4.531, 10.357, 20.143], [9.018, 1.766, 21.845], [7.838, 3.832, 19.621], [1.05, 5.264, 22.044], [5.179, 0.016, 22.34], [9.377, 5.331, 19.529], [9.782, 1.636, 18.446], [2.552, 9.51, 15.364], [10.176, 7.039, 20.254], [3.764, 8.77, 21.857], [6.448, 1.506, 19.003], [5.192, 8.984, 16.802], [2.269, 7.614, 20.072], [2.994, 7.142, 12.686], [6.293, 8.767, 22.044], [5.182, 3.515, 22.337], [3.335, 3.303, 14.144], [3.469, 4.156, 16.11], [6.296, 1.764, 22.05], [8.907, 6.543, 15.095], [10.437, 7.016, 22.326], [3.426, 8.186, 16.632], [9.068, 7.019, 23.795], [6.625, 0.014, 23.862], [7.77, 8.767, 23.429], [9.021, 5.268, 21.842], [2.505, 9.612, 19.96], [1.371, 3.516, 23.864], [9.067, 0.019, 23.805], [3.768, 1.763, 21.856], [2.226, 4.411, 18.963], [1.017, 2.724, 18.829], [8.086, 10.184, 19.863], [7.773, 1.765, 23.433], [10.433, 0.019, 22.33], [3.816, 3.511, 23.813], [4.505, 1.799, 19.466], [8.267, 1.729, 19.703], [6.296, 5.267, 22.043], [6.626, 3.519, 23.858], [1.374, 7.013, 23.858], [2.406, 1.351, 19.296], [9.066, 3.518, 23.798], [9.998, 7.815, 16.05], [3.767, 5.262, 21.856], [1.78, 5.162, 16.959], [1.049, 1.767, 22.048], [6.627, 7.018, 23.856], [4.346, 2.168, 17.539], [1.073, 0.507, 16.56], [5.344, 2.881, 15.216], [4.594, 2.45, 12.805], [10.127, 5.189, 13.397], [3.324, 6.407, 17.817], [4.268, 10.04, 13.43], [5.861, 0.491, 14.856], [9.018, 7.911, 11.625], [9.958, 10.039, 12.769], [2.762, 5.297, 11.07], [4.237, 5.017, 13.378], [7.929, 1.738, 10.437], [10.056, 9.504, 15.001], [4.215, 8.698, 11.537], [6.437, 5.999, 14.508], [10.404, 5.309, 17.863], [6.2, 8.887, 18.949]]}, "structure_after_r2SCAN": {"cell_angstrom": [10.5, 10.5, 29.0], "elements": "O O Si O Si O Si O O O O Si O Si O O Si O O O O O O Si O O O O Si O O O Si Si Si O O Si O O Si O Si O O Si Si O O Si O Si Si O Si Si O O O O O O O O O O O Si O O Si Si O O Hf Hf O O O Hf Hf O O O O Hf Hf O Hf O Hf Hf O O O O O O O Hf Hf O O O O O O O O O Hf Hf O O O Hf Hf O O Hf O Hf O O O O Hf O Hf Hf O Hf Hf O O O O O Hf O Hf O O O Sr O O Sr O O Sr O La Sr O O O La Sr O Sr", "tags": "00001100111011010101000000110000100001011011001110101111010001100100101011122122111212212221211121221111211112211212122221222111222112221212122111111111111111111", "positions_angstrom": [[2.664, 7.051, 7.353], [5.564, 3.476, 7.824], [6.219, 0.589, 6.854], [2.446, 10.055, 8.764], [4.345, 2.114, 11.34], [4.151, 7.214, 15.017], [6.163, 3.412, 6.324], [1.375, 8.033, 5.32], [7.896, 5.798, 12.599], [7.229, 6.716, 10.138], [1.747, 10.022, 12.844], [8.824, 4.387, 7.142], [3.889, 7.101, 9.706], [4.964, 3.73, 16.572], [7.292, 1.156, 7.966], [1.938, 3.568, 12.446], [5.41, 6.345, 5.83], [6.328, 7.917, 12.33], [6.736, 7.254, 5.521], [0.718, 8.767, 10.27], [0.376, 8.959, 7.572], [8.032, 5.595, 7.822], [9.531, 3.603, 8.382], [0.558, 3.048, 8.404], [3.46, 4.846, 8.403], [6.916, 9.828, 6.12], [5.962, 4.836, 17.259], [9.804, 0.122, 9.19], [0.179, 8.973, 5.973], [4.008, 6.889, 5.136], [3.392, 2.081, 8.425], [5.607, 4.732, 5.507], [1.46, 2.389, 11.42], [7.649, 8.38, 6.312], [3.836, 6.4, 8.28], [9.908, 4.815, 6.001], [5.872, 1.86, 5.857], [2.806, 10.548, 13.92], [5.21, 6.528, 7.429], [0.589, 6.305, 11.436], [7.03, 0.737, 11.272], [7.77, 8.082, 7.922], [7.558, 7.077, 11.714], [9.705, 6.907, 9.261], [9.162, 8.438, 5.674], [3.307, 0.58, 7.802], [8.15, 6.821, 8.835], [1.479, 7.413, 16.207], [0.157, 1.646, 11.903], [0.934, 4.253, 5.896], [2.842, 1.504, 11.14], [4.21, 3.451, 8.688], [8.228, 0.633, 9.251], [2.015, 5.475, 14.474], [0.724, 9.716, 8.939], [3.28, 6.418, 13.924], [0.987, 2.714, 5.274], [4.486, 3.402, 10.295], [1.383, 4.032, 7.425], [1.86, 5.415, 5.263], [4.829, 0.07, 7.55], [1.166, 3.084, 9.902], [7.404, 10.014, 10.174], [2.594, 0.757, 6.347], [7.766, 3.491, 6.342], [7.445, 0.524, 12.786], [0.278, 0.039, 5.467], [2.464, 6.873, 5.733], [5.417, 0.941, 10.944], [0.528, 1.597, 7.656], [10.31, 7.429, 10.666], [1.073, 1.298, 6.126], [5.274, 7.022, 19.96], [7.833, 6.822, 18.95], [6.431, 5.418, 19.126], [2.69, 9.187, 23.365], [1.22, 9.19, 21.972], [9.538, 9.009, 17.695], [9.19, 9.198, 21.764], [2.692, 2.185, 23.364], [9.71, 9.32, 19.604], [0.647, 10.569, 20.082], [5.131, 4.082, 20.106], [1.544, 0.438, 23.786], [1.297, 3.428, 16.856], [2.691, 5.683, 23.362], [10.608, 3.936, 22.249], [10.51, 4.011, 20.171], [7.945, 5.688, 23.349], [3.989, 7.436, 23.735], [5.354, 7.437, 22.259], [3.333, 6.332, 19.749], [3.988, 0.436, 23.74], [2.672, 9.685, 18.022], [2.634, 1.625, 14.437], [4.715, 10.752, 20.068], [9.191, 2.187, 21.767], [7.978, 4.248, 19.564], [1.223, 5.686, 21.966], [5.352, 0.437, 22.262], [9.516, 5.746, 19.452], [9.918, 2.009, 18.391], [2.66, 9.789, 15.342], [10.306, 7.456, 20.173], [3.936, 9.191, 21.779], [6.601, 1.943, 18.925], [5.346, 9.26, 16.696], [2.458, 7.971, 20.047], [2.98, 7.337, 12.63], [6.466, 9.188, 21.966], [5.355, 3.936, 22.259], [3.417, 3.523, 14.116], [3.614, 4.467, 16.039], [6.468, 2.185, 21.972], [9.007, 6.841, 15.066], [10.61, 7.437, 22.248], [3.562, 8.476, 16.57], [9.241, 7.44, 23.717], [6.798, 0.435, 23.784], [7.943, 9.188, 23.351], [9.194, 5.689, 21.764], [2.688, 9.986, 19.908], [1.544, 3.937, 23.786], [9.24, 0.44, 23.728], [3.94, 2.184, 21.778], [2.364, 4.752, 18.912], [1.167, 3.071, 18.791], [8.233, 10.603, 19.804], [7.946, 2.186, 23.355], [10.606, 0.44, 22.252], [3.988, 3.933, 23.735], [4.662, 2.195, 19.416], [8.409, 2.144, 19.64], [6.468, 5.688, 21.965], [6.799, 3.941, 23.78], [1.547, 7.434, 23.78], [2.573, 1.706, 19.25], [9.239, 3.939, 23.72], [10.122, 8.068, 16.05], [3.94, 5.683, 21.779], [1.926, 5.482, 16.894], [1.222, 2.188, 21.97], [6.8, 7.439, 23.779], [4.463, 2.52, 17.493], [1.176, 0.799, 16.548], [5.458, 3.137, 15.151], [4.656, 2.614, 12.799], [10.147, 5.327, 13.432], [3.468, 6.726, 17.754], [4.299, 10.254, 13.344], [5.894, 0.707, 14.814], [9.033, 7.976, 11.593], [9.982, 10.153, 12.767], [2.795, 5.408, 11.078], [4.26, 5.236, 13.308], [7.981, 1.794, 10.404], [10.165, 9.751, 15.001], [4.268, 8.821, 11.508], [6.504, 6.256, 14.565], [10.54, 5.72, 17.783], [6.362, 9.238, 18.878]]}, "run_times": ["melt and quench of 2 cells with the learned potential PET-MAD, 64 runs (161 atoms): 2,054 to 5,359 s each on 4 vCPUs (AMD EPYC, Intel Xeon).", "r²SCAN relaxation, 128 runs (161 atoms): 134 to 1,491 s each on 16 vCPUs (AMD EPYC, Intel Xeon).", "HSE06 single point, 4 runs (161 atoms): 350 to 534 s each on 16 vCPUs (AMD EPYC)."]}